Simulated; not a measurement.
{"formula": "Zr4O", "space_group": "Cmce", "property": "optical response and colour of a metal", "method": {"name": "r²SCAN", "program": "dft", "known_error": "In our tests on 21 metals, its reflectance near 633 nm missed the measured one by 4 percentage points in the median, but by 19 to 28 in copper, TiN and AuAl₂, and in an earlier test by 38 in VN."}, "notes": ["The spectrum is that of independent particles, without local fields or spin–orbit coupling. The free electrons' damping isn't calculated, but taken as 0.1 eV. The transitions between bands are smeared by 0.1 eV, and their lifetimes, which would smooth peaks and dips, are left out.", "A reflectance is a flat surface's at normal incidence, and the colour is that of its mirror reflection in daylight. They and ε are means over polarisations. The film is free-standing and has that mean ε, and the sunlight is AM1.5G. The sphere is far smaller than the wavelength, and a value for a range is a mean over photon energy.", "The lowest plasmon is taken as the first energy at which ε₁ rises through zero with an ε₂ under 2, or under 5 if that zero is sharp. The strongest peak of energy loss can lie far higher. Over 8 eV ε₁ often grazes zero, so the plasmon can be many eV wide, and another zero could have counted. Its energy hasn't been tested against measurement."], "structure": {"cell": {"a": 6.505, "b": 11.406, "c": 5.172}, "sites": [["Zr", "8e", 0.25, 0.078, 0.25], ["Zr", "8f", 0, 0.1671, 0.7507], ["O", "4a", 0, 0, 0]], "relaxed_in": "r²SCAN", "starting_structure": "a calculated one from the Alexandria database"}, "values": {"unscreened_plasma_energy_of_free_electrons_eV": 3.07, "least_unscreened_plasma_energy_over_polarisations_eV": 2.54, "polarisation_of_plasmon_and_onset": "along c", "lowest_plasmon_eV": 15.24, "interband_onset_eV": null, "reflectance_percent": {"450 nm": 55, "550 nm": 57, "633 nm": 57, "650 nm": 57}, "permittivity_at_633_nm": {"ε1": 2.0, "ε2": 26}, "interband_ε2": {"0.5 eV": 48, "0.75 eV": 39, "1 eV": 36, "1.25 eV": 31, "1.5 eV": 27, "2 eV": 26, "3 eV": 13, "5 eV": 8.4}, "colour_CIELAB": {"L*": 80, "a*": -1, "b*": 3, "C*": 3}, "sunlight_absorbed_by_an_opaque_piece_percent": 43, "daylight_through_a_10_nm_film_percent": 20, "width_of_hyperbolic_range_eV": 0.0, "absorption_of_a_small_sphere_in_water_um2_per_um3": {"400 to 700 nm": 15, "700 to 1350 nm": 4.3}, "mean_interband_ε2_from_800_to_2500_nm": 35}, "ground_state": {"method": "r²SCAN", "program": "dft", "energy_above_hull_meV_per_atom": 13, "magnetic_order": "none"}, "notes_on_the_results": {"notes": ["The free electrons' plasma energy is 3.07 eV (2.9 along a, 2.5 along b and 3.7 along c). The plasmon is given for light polarised along c, where the crystal conducts best. That polarisation's ε₁ first rises through zero at 9.23 eV, but with an ε₂ of 2.1 that is too damped to count as a plasmon. With such a loss a zero counts only if its width is under a fifth of its energy, and this one's width is 2.19 eV. The lowest zero that is sharp, or has little loss, is the plasmon at 15.24 eV.", "For light polarised along c, the ε₂ of the transitions between bands is already over 1 at 0.3 eV, the lowest energy that is looked at, so no onset is given. A clear window, in which it stays under 1 just above the plasmon, is looked for only where the plasmon lies under 5 eV.", "At 633 nm, by axis, ε is 6.1 + 25i along a, 4.7 + 30i along b and −4.9 + 23i along c. Depending on the polarisation, it reflects 54% along a, 58% along b and 60% along c, a contrast of 7 points by the unrounded values.", "The absorption of a small sphere of it in water has no strong, clear peak between 0.5 and 5 eV, but rises to 62 μm² per μm³ by 5 eV. The sphere's plasmon needs ε₁ near −3.5 and a small ε₂.", "From 0.40 eV to 2.51 eV, ε₁ is negative for one polarisation and positive for another, and that is the widest of several such stretches. But to count as hyperbolic it has to be larger in size than ε₂ in both, and no such range is 0.05 eV wide. Within that stretch it comes nearest at 1.68 eV, where ε is 5.8 + 25i along a, 11 + 25i along b and −6.0 + 26i along c.", "The remaining notes are on the crystal's structure and ground state.", "Another structure of this formula, one from the Materials Project in space group R-3, lies 13 meV per atom below the crystal."]}, "run_times": {"this_property": ["r²SCAN single point with independent-particle optics (10 atoms, 336 k-points, 168-point k-mesh for the optics, 152 bands, k·p interpolation between the k-points): 76 s on 4 vCPUs (AMD EPYC)."]}}